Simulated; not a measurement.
{"formula": "C12H12N2O3S", "space_group": "P-1", "property": "electric field gradients and quadrupole couplings", "method": {"name": "r²SCAN+rVV10", "program": "dft", "known_error": "In our tests on 74 crystals, 83 quadrupole couplings of various elements lay typically 10% from the measured ones, and within 25% four times in five, though small ones can be far off."}, "notes": ["The gradients are for atoms at rest. Vzz is the tensor's principal value of largest size. A coupling is the size of eQVzz/h, for the isotope's tabulated quadrupole moment Q (Stone, IAEA, INDC(NDS)-0833, 2021). A site's number counts its element's sites in the structure's order.", "Our tests had no ²H, and no ¹⁴N in a molecule. Where water or a CH₃, NH₃ or NH₄ group turns, a measured coupling is an average, and can be far smaller."], "caution": "Some of these results are doubtful; see the notes after them.", "values": {"sites": {"C1": {"Vzz_1e21_V_per_m2": -1.2, "asymmetry": 0.65}, "C2": {"Vzz_1e21_V_per_m2": -2.91, "asymmetry": 0.68}, "C3": {"Vzz_1e21_V_per_m2": 3.09, "asymmetry": 0.11}, "C4": {"Vzz_1e21_V_per_m2": 3.26, "asymmetry": 0.39}, "C5": {"Vzz_1e21_V_per_m2": 1.23, "asymmetry": 0.67}, "C6": {"Vzz_1e21_V_per_m2": -3.29, "asymmetry": 0.97}, "C7": {"Vzz_1e21_V_per_m2": 3.45, "asymmetry": 0.25}, "C8": {"Vzz_1e21_V_per_m2": 2.72, "asymmetry": 0.03}, "C9": {"Vzz_1e21_V_per_m2": 2.8, "asymmetry": 0.02}, "C10": {"Vzz_1e21_V_per_m2": 1.01, "asymmetry": 0.07}, "C11": {"Vzz_1e21_V_per_m2": -2.99, "asymmetry": 0.72}, "C12": {"Vzz_1e21_V_per_m2": 3.12, "asymmetry": 0.22}, "H1": {"Vzz_1e21_V_per_m2": 2.78, "asymmetry": 0.05, "isotope": "2H", "quadrupole_coupling_size_MHz": 0.192, "highest_NQR_line_MHz": 0.147}, "H2": {"Vzz_1e21_V_per_m2": 2.68, "asymmetry": 0.02, "isotope": "2H", "quadrupole_coupling_size_MHz": 0.185, "highest_NQR_line_MHz": 0.14}, "H3": {"Vzz_1e21_V_per_m2": 2.72, "asymmetry": 0.03, "isotope": "2H", "quadrupole_coupling_size_MHz": 0.188, "highest_NQR_line_MHz": 0.142}, "H4": {"Vzz_1e21_V_per_m2": 2.81, "asymmetry": 0.05, "isotope": "2H", "quadrupole_coupling_size_MHz": 0.195, "highest_NQR_line_MHz": 0.148}, "H5": {"Vzz_1e21_V_per_m2": 2.88, "asymmetry": 0.02, "isotope": "2H", "quadrupole_coupling_size_MHz": 0.199, "highest_NQR_line_MHz": 0.15}, "H6": {"Vzz_1e21_V_per_m2": 2.83, "asymmetry": 0.05, "isotope": "2H", "quadrupole_coupling_size_MHz": 0.196, "highest_NQR_line_MHz": 0.149}, "H7": {"Vzz_1e21_V_per_m2": 2.86, "asymmetry": 0.07, "isotope": "2H", "quadrupole_coupling_size_MHz": 0.198, "highest_NQR_line_MHz": 0.152}, "H8": {"Vzz_1e21_V_per_m2": 2.78, "asymmetry": 0.03, "isotope": "2H", "quadrupole_coupling_size_MHz": 0.192, "highest_NQR_line_MHz": 0.145}, "H9": {"Vzz_1e21_V_per_m2": 2.81, "asymmetry": 0.05, "isotope": "2H", "quadrupole_coupling_size_MHz": 0.194, "highest_NQR_line_MHz": 0.148}, "H10": {"Vzz_1e21_V_per_m2": 2.78, "asymmetry": 0.03, "isotope": "2H", "quadrupole_coupling_size_MHz": 0.192, "highest_NQR_line_MHz": 0.146}, "H11": {"Vzz_1e21_V_per_m2": 2.77, "asymmetry": 0.04, "isotope": "2H", "quadrupole_coupling_size_MHz": 0.192, "highest_NQR_line_MHz": 0.146}, "H12": {"Vzz_1e21_V_per_m2": 2.91, "asymmetry": 0.04, "isotope": "2H", "quadrupole_coupling_size_MHz": 0.201, "highest_NQR_line_MHz": 0.152}, "O1": {"Vzz_1e21_V_per_m2": 12.9, "asymmetry": 0.12, "isotope": "17O", "quadrupole_coupling_size_MHz": 8.02, "highest_NQR_line_MHz": 2.4}, "O2": {"Vzz_1e21_V_per_m2": -22.1, "asymmetry": 0.7, "isotope": "17O", "quadrupole_coupling_size_MHz": 13.7, "highest_NQR_line_MHz": 3.8}, "O3": {"Vzz_1e21_V_per_m2": -22.5, "asymmetry": 0.62, "isotope": "17O", "quadrupole_coupling_size_MHz": 13.9, "highest_NQR_line_MHz": 3.92}, "N1": {"Vzz_1e21_V_per_m2": -7.84, "asymmetry": 0.09, "Vzz_axis": "at 48° to its shortest bond (to C)", "isotope": "14N", "quadrupole_coupling_size_MHz": 3.88, "highest_NQR_line_MHz": 2.99}, "N2": {"Vzz_1e21_V_per_m2": -2.44, "asymmetry": 0.07, "Vzz_axis": "at 61° to its shortest bond (to O)", "isotope": "14N", "quadrupole_coupling_size_MHz": 1.21, "highest_NQR_line_MHz": 0.927}, "S": {"Vzz_1e21_V_per_m2": -26.7, "asymmetry": 0.64, "isotope": "33S", "quadrupole_coupling_size_MHz": 44.8, "highest_NQR_line_MHz": 23.9}}}, "structure": {"cell": {"a": 7.896, "b": 8.135, "c": 10.359, "alpha": 107.66, "beta": 97.01, "gamma": 111.16}, "sites": [["C", "2i", 0.0217, 0.25, 0.3525], ["C", "2i", 0.0632, 0.9199, 0.7803], ["C", "2i", 0.1105, 0.7962, 0.4448], ["C", "2i", 0.1183, 0.7439, 0.5611], ["C", "2i", 0.1537, 0.1853, 0.9488], ["C", "2i", 0.2433, 0.0889, 0.9917], ["C", "2i", 0.2444, 0.7992, 0.3694], ["C", "2i", 0.2664, 0.5397, 0.9419], ["C", "2i", 0.26, 0.6902, 0.5994], ["C", "2i", 0.3746, 0.1284, 0.1221], ["C", "2i", 0.3862, 0.7492, 0.4119], ["C", "2i", 0.395, 0.6929, 0.5256], ["H", "2i", -0.0018, 0.8328, 0.4106], ["H", "2i", 0.0704, 0.3773, 0.3266], ["H", "2i", 0.1426, 0.2447, 0.4113], ["H", "2i", 0.1748, 0.4716, 0.8357], ["H", "2i", 0.2363, 0.8376, 0.2784], ["H", "2i", 0.272, 0.681, 0.9909], ["H", "2i", 0.2641, 0.6454, 0.6877], ["H", "2i", 0.3076, 0.0367, 0.1763], ["H", "2i", 0.407, 0.5481, 0.9405], ["H", "2i", 0.4178, 0.276, 0.1908], ["H", "2i", 0.4994, 0.1073, 0.1029], ["H", "2i", 0.5057, 0.6523, 0.5548], ["O", "2i", 0.1849, 0.917, 0.8837], ["O", "2i", 0.364, 0.3174, 0.64], ["O", "2i", 0.4615, 0.167, 0.7499], ["N", "2i", 0.0388, 0.0746, 0.8131], ["N", "2i", 0.4702, 0.2447, 0.665], ["S", "2i", 0.1663, 0.4067, 0.0466]], "relaxed_in": "r²SCAN+rVV10", "starting_structure": "a measured one from the Crystallography Open Database"}, "ground_state": {"method": "r²SCAN+rVV10", "program": "dft", "energy_above_hull_meV_per_atom": 322, "magnetic_order": "none"}, "notes_on_the_results": {"notes": ["By Löwdin's projections, N1's p orbital along the axis of Vzz holds 1.58 electrons, and the two across it 1.17 each on average; N2's p orbital along the axis of Vzz holds 1.13 electrons, and the two across it 1.06 each on average. These counts move charge from anions to cations, so they compare only between sites with like neighbours, and to about 0.03 electron. In our tests such counts followed large changes of a gradient, but not always those of about 10%.", "Where the asymmetry is near 1, Vzz's sign and axis say little.", "The remaining notes are on the crystal's structure and ground state.", "Its volume ends 8% smaller than in the measured structure from which it began. The calculation leaves out thermal and zero-point expansion.", "In our tests on crystals of molecules, so narrow a gap in r²SCAN+rVV10 was typically 25 to 40% narrower than HSE06's, which may itself be too narrow."]}, "run_times": {"this_property": ["r²SCAN+rVV10 single point with electric field gradients (60 atoms, 75 k-points): 25 s on 16 vCPUs (AMD EPYC).", "r²SCAN+rVV10 single point (60 atoms, 75 k-points): 60 s on 16 vCPUs (Intel Xeon).", "Together these used 23 vCPU-minutes."]}}